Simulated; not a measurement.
{"property": "core-level binding energies and their shifts (XPS)", "surface": "α-cristobalite SiO₂(101) with 4.9 single silanols per nm²", "species": "What this step leaves on the surface.", "step": "Co-reactant's ligand exchange, on α-cristobalite SiO₂(101) with 4.9 single silanols per nm²: first MgCp₂ binds at O–H and loses Cp as CpH; and in this step H₂O replaces the grafted group's Cp with OH, releasing CpH", "equation": "O–Mg(C₅H₅)* + H₂O → O–Mg(OH)* + CpH", "notation": "A star marks what is bound to the surface. The atoms before a grafted atom count the surface's hydrogens that its ligands have taken, and it may be bonded to more. Cp is cyclopentadienyl.", "molecules": ["MgCp₂, bis(cyclopentadienyl)magnesium", "H₂O, water", "CpH, cyclopentadiene"], "structure_from": "r²SCAN+rVV10 in our DFT code relaxed it, after a search with a learned potential. Nothing here shows that the step occurs, and the product may have lower forms.", "series": ["Core levels after a step on several surfaces: first MgCp₂ binds at X–H and loses Cp as CpH; and in this step H₂O replaces the grafted group's Cp with OH, releasing CpH, changing the surface", "Core levels after a step on α-cristobalite SiO₂(101) with 4.9 single silanols per nm²: first M(C₅H₅)₂ binds at O–H and loses Cp as CpH; and in this step H₂O replaces the grafted group's Cp with OH, releasing CpH, changing the central atom M", "Core levels after a step on α-cristobalite SiO₂(101) with 4.9 single silanols per nm²: first MgL₂ binds at O–H and loses L as HL; and in this step H₂O replaces the grafted group's L with OH, releasing HL, changing the ligand L", "Core levels after a step on α-cristobalite SiO₂(101) with 4.9 single silanols per nm²: first MgCp₂ binds at O–H and loses Cp as CpH; and in this step HY replaces the grafted group's Cp with Y, releasing CpH, changing the molecule HY"], "slab": "The slab was cut from the bulk crystal, with two sheets of tetrahedra. Its lowest layers are held at the bulk's places, and their cut bonds are capped with H. Its top was annealed with the learned potential PET-MAD-S 1.6, and r²SCAN+rVV10 then chose among several forms. Here its cell has 65 O, 32 Si, 16 H and Mg in all, on 1.63 nm², which makes 0.61 of the added species per nm².", "definition": "A binding energy is the energy that takes one electron out of that atom's core shell, with the other electrons relaxed and the nuclei held, as in the main line of an X-ray photoelectron spectrum (XPS). It counts from the clean face's vacuum level, with the substrate's own lines held where they are on the clean face, as spectra are aligned in practice. A measured spectrum counts from the sample's Fermi level, and so lies several eV lower, so it's the distances between the lines here, the substrate's included, that compare with one. A shift is this line less the other, so that a positive one is a higher binding energy. Its initial-state part is the change in the depth of the shell's Kohn–Sham level without a hole, and its final-state part is the rest, which is negative where the hole is better screened. Satellites, multiplets and vibrations are left out.", "method": "Plane-wave PAW DFT in VASP 6.6.1, in r²SCAN, HSE06 and PBEsol, all on that one structure, with a cutoff of 450 eV, real-space projectors, Gaussian smearing of 0.05 eV, the Γ point, and the Coulomb kernel cut off across the vacuum. The PAW files are O, Si_GW, H and Mg_GW. Each energy is the difference of two self-consistent total energies, with and without the hole (ΔSCF). The hole is spherical and has no spin, and the rest of the core is frozen. The runs have no spin. The electron leaves the slab. Our own classical correction turns the thin slab, with a hole in every cell, into a thick solid with one hole. It treats the hole as a charge in a layered dielectric (after Komsa and Pasquarello, Phys. Rev. Lett. 110, 095505, 2013), whose permittivity is the slab's own answer to a field in r²SCAN. With a hole the bands' fillings are held, with few or no empty bands, so VASP's warnings of too few bands and of their order are expected. The energy is minimised until a step gains under 3 meV, or for at most 16 steps (twice, if those still gain over 30), in PBEsol from the ground state's orbitals, and then in each other functional from the last one's. That aims at the state which grows out of the ground state, though where the hole pulls an empty level down, electrons can drift into it. Charges are Bader's, from critic2, and count the hole's own. They're only a rough guide to a shift, since a hole makes its atom's basin swell, and the border between two atoms of one element moves easily. So a species' gain of Bader electrons overstates what the hole draws from the slab, most of all where its atom is bonded to the surface. A bond here is a distance within about 0.4 Å of the sum of two covalent radii.", "scale": "The calculation gives only differences, so each functional is made to match one measured line of each element, which no shift depends on: Mg 2p3/2 at 49.5 eV from the Fermi level in magnesium (as given by the X-Ray Data Booklet), with HSE06 made to match r²SCAN on MgCp2 gas instead; O 1s at 539.9 eV in H2O gas (as given by Ozaki et al., 2016); Si 2p3/2 at 107.1 eV in SiH4 gas (our estimate from the 107.3 eV that Ozaki et al., 2016 give for Si 2p, which we take for the doublet's centre). ", "known_errors": "Our lab check was on OH, water and small molecules on oxides, half of them on TiO₂. r²SCAN missed 14 measured shifts between two lines of one element in one sample by 0.30 eV on average, or 11% of their mean size (HSE06 by 0.31 eV and PBEsol by 0.29 eV), and by 1.1 at most, and had the right sign in 14 of the 14 of 0.2 eV or more. It missed 4 distances between lines of unlike elements by 0.34 eV on average, or 0.16% (HSE06 by 0.26 eV and PBEsol by 0.53 eV), and by 0.5 at most. That met our own marks. It had no case like this one, with such a species on this sort of substrate, so these values' errors may be larger. The scale of Mg is set in a metallic crystal, and carries over to other materials less well. On such scales r²SCAN's binding energies of gases were off from measurements by -0.1 to +0.1 eV for Sn, -1.2 to -0.3 eV for Ti, -1.1 to -0.3 eV for Cr, +0.3 to +0.4 eV for Fe and +0.2 to +0.9 eV for Co (at most 0.3%), and no other element was tested. A distance between such a line and another element's has that error too, and shifts between like compounds should be surer. On the molecules by which we chose the PAW files, r²SCAN's shifts differed on average from those of all-electron PySCF, whose whole core relaxes, by 0.29 eV for Mg (12%; 4 molecules; 0.07 eV in the final-state part alone), 0.03 eV for O (2%; 8 molecules; 0.05 eV in the final-state part alone) and 0.18 eV for Si (7%; 6 molecules; 0.11 eV in the final-state part alone). In tests on a few insulators and semiconductors, a line moved by 0.03 eV on average and 0.16 at most with the holes twice as far apart, at the same coverage (21 holes, in PBEsol); by 0.03 eV on average and 0.10 at most with a thicker slab (9 holes, in PBEsol); by 0.01 eV on average and 0.08 at most with a finer k-mesh (15 holes, in PBEsol); by 0.03 eV on average and 0.13 at most with a cutoff of 600 eV and exact projectors (9 holes, in r²SCAN). Between our thin slabs of one compound, the distance of the substrate's own lines from each other varies by up to about 0.4 eV (0.7 in SrTiO₃). No shift of a surface species from a free molecule was checked against measurements, and such a one also has the error of the face's vacuum level. The lines are for this coverage, and include the field of the species in the other cells. In three PBEsol tests outside metals, a quarter of the coverage moved a line by 0.14 to 0.37 eV, or 14 to 27% of the species' change to the vacuum level. A line also depends on its structure: bonds 0.02 Å shorter moved one molecule's Hf 4f by 0.22 eV.", "substrate": {"about": "Its own lines are of a hole on one atom near the clean slab's middle, which is only 4 Å under its outermost atoms, moved by their initial-state shifts to the mean of that element's atoms there.", "binding_energy_eV": {"Si 2p3/2": {"r²SCAN": 108.64, "HSE06": 108.69, "PBEsol": 108.4}, "O 1s": {"r²SCAN": 537.97, "HSE06": 537.95, "PBEsol": 537.94}}, "electronic_permittivity_in_the_slab's_middle_in_r²SCAN": 2.2, "change_of_the_vacuum_level_from_the_clean_face's_in_r²SCAN_eV": -0.11}, "lines": [{"line": "Mg 2p3/2", "atom": "Mg1", "which_is": "Mg in HMgO, bonded to O, and to 3 O of the surface", "atoms_like_it_with_itself": 1, "bond_lengths_ang": {"O": [1.84], "surface O": [1.85, 2.08, 2.3]}, "height_over_the_clean_face's_outermost_heavy_atom_ang": 0.4, "binding_energy_eV": {"r²SCAN": 56.68, "HSE06": 56.84, "PBEsol": 56.52}, "shifts": [{"from": "free MgCp2's Mg bonded to 10 C", "eV": {"r²SCAN": 0.02, "HSE06": 0.18, "PBEsol": 0.02}, "initial-state_part_in_r²SCAN_eV": -0.11, "final-state_part_in_r²SCAN_eV": 0.13}], "in_r²SCAN": {"bader_charge_without_and_with_the_hole_e": [1.69, 2.34], "species'_gain_of_bader_electrons_with_the_hole": 0.26, "correction_for_the_hole's_images_already_included_eV": 2.06}}, {"line": "O 1s", "atom": "O2", "which_is": "O in HMgO, bonded to H and Mg", "atoms_like_it_with_itself": 1, "bond_lengths_ang": {"H": [0.95], "Mg": [1.84]}, "hydrogen_bonds": ["accepted from O, 1.48 Å from the H"], "height_over_the_clean_face's_outermost_heavy_atom_ang": 1.4, "binding_energy_eV": {"r²SCAN": 536.97, "HSE06": 536.91, "PBEsol": 537.03}, "shifts": [{"from": "the substrate's own line", "eV": {"r²SCAN": -1.01, "HSE06": -1.04, "PBEsol": -0.91}, "initial-state_part_in_r²SCAN_eV": -1.55, "final-state_part_in_r²SCAN_eV": 0.54}, {"from": "free H2O's O bonded to 2 H", "eV": {"r²SCAN": -2.93, "HSE06": -2.99, "PBEsol": -2.87}, "initial-state_part_in_r²SCAN_eV": -0.96, "final-state_part_in_r²SCAN_eV": -1.97}], "in_r²SCAN": {"bader_charge_without_and_with_the_hole_e": [-1.46, -0.81], "species'_gain_of_bader_electrons_with_the_hole": 0.14, "correction_for_the_hole's_images_already_included_eV": 2.2}}, {"line": "O 1s", "atom": "O3", "which_is": "surface O bonded to H and Si, and to Mg of the species", "atoms_like_it_with_itself": 1, "bond_lengths_ang": {"H": [0.97], "Si": [1.67], "species Mg": [2.08]}, "height_over_the_clean_face's_outermost_heavy_atom_ang": 0.0, "binding_energy_eV": {"r²SCAN": 539.96, "HSE06": 539.96, "PBEsol": 539.86}, "shifts": [{"from": "the substrate's own line", "eV": {"r²SCAN": 1.98, "HSE06": 2.01, "PBEsol": 1.91}, "initial-state_part_in_r²SCAN_eV": 1.42, "final-state_part_in_r²SCAN_eV": 0.56}], "in_r²SCAN": {"bader_charge_without_and_with_the_hole_e": [-1.52, null], "correction_for_the_hole's_images_already_included_eV": 2.02}}, {"line": "O 1s", "atom": "O4", "which_is": "surface O bonded to 2 Si, and to Mg of the species", "atoms_like_it_with_itself": 1, "bond_lengths_ang": {"Si": [1.63, 1.67], "species Mg": [2.3]}, "height_over_the_clean_face's_outermost_heavy_atom_ang": -1.7, "binding_energy_eV": {"r²SCAN": 538.8, "HSE06": 538.78, "PBEsol": 538.75}, "shifts": [{"from": "the substrate's own line", "eV": {"r²SCAN": 0.82, "HSE06": 0.83, "PBEsol": 0.81}, "initial-state_part_in_r²SCAN_eV": 0.86, "final-state_part_in_r²SCAN_eV": -0.04}], "in_r²SCAN": {"bader_charge_without_and_with_the_hole_e": [-1.64, -0.93], "correction_for_the_hole's_images_already_included_eV": 1.92}}, {"line": "O 1s", "atom": "O5", "which_is": "surface O bonded to Si, and to Mg of the species", "atoms_like_it_with_itself": 1, "bond_lengths_ang": {"Si": [1.57], "species Mg": [1.85]}, "height_over_the_clean_face's_outermost_heavy_atom_ang": -0.3, "binding_energy_eV": {"r²SCAN": 535.94, "HSE06": 535.91, "PBEsol": 536.01}, "shifts": [{"from": "the substrate's own line", "eV": {"r²SCAN": -2.03, "HSE06": -2.05, "PBEsol": -1.93}, "initial-state_part_in_r²SCAN_eV": -1.94, "final-state_part_in_r²SCAN_eV": -0.09}], "in_r²SCAN": {"bader_charge_without_and_with_the_hole_e": [-1.6, -0.85], "correction_for_the_hole's_images_already_included_eV": 1.98}}], "agreement_of_the_functionals": {"shifts_whose_sign_they_agree_on": 5, "shifts_whose_sign_they_disagree_on": 0, "other_shifts_within_0.1_eV_of_zero_in_one_or_more": 1, "their_mean_span": "0.11 eV, or 7% of the shifts' mean size"}, "clean_face's_top_atoms'_binding_energies_in_r²SCAN_eV": ["O bonded to H and Si, 0.3 Å deep: 538.52", "O bonded to 2 Si, 1.3 Å deep: 538.13", "O bonded to 2 Si, 1.9 Å deep: 538.04", "O bonded to 2 Si, 2.9 Å deep: 537.98"], "structure": {"about": "In Å, with z along the outward normal. The atoms with lines are numbered, and the rest of the species and the slab's nearest atoms follow.", "cell_ang": [[12.857, 0.0, 0.0], [-2.052, 12.692, 0.0], [0.0, 0.0, 21.0]], "atoms": ["Mg1 0.00 0.00 0.00", "O2 -0.10 1.49 1.08", "O3 1.90 -0.77 -0.37", "O4 0.78 0.70 -2.04", "O5 -1.36 -1.06 -0.68", "H 0.47 2.00 1.64", "H 2.14 -1.70 -0.28", "H -1.17 2.22 0.37", "Si -1.64 -1.67 -2.10", "Si 2.22 -0.05 -1.85", "Si -0.37 0.78 -3.24", "O -1.91 2.54 -0.28", "O -1.28 2.05 -2.86", "O -1.18 -0.60 -3.28", "O -0.79 -3.04 -2.34", "O 2.42 -1.18 -2.96", "O 0.38 1.00 -4.66", "O 3.43 0.99 -1.72", "O -3.18 -2.12 -2.40", "O 2.35 -4.06 -0.71", "Si -1.56 3.19 -1.70", "O 4.56 -2.37 -2.12"]}, "run_times": ["the ground state of a slab in VASP, in PBEsol and then r²SCAN and then HSE06, with its answer to a field (114 atoms): 1,244 s on 16 vCPUs (AMD EPYC).", "a core hole of a slab in VASP, in PBEsol and then r²SCAN and then HSE06, 5 runs (114 atoms): 501 to 804 s each on 16 vCPUs (AMD EPYC)."]}